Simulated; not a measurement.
{"formula": "AgCuAl2Se4", "space_group": "I-42m", "property": "point defect", "of": {"defect": "Si on Al's site"}, "method": {"name": "r²SCAN supercell at one k-point, searched from several starting structures in PBEsol, corrected for its size, and set against HSE06's band edges", "program": "VASP 6.6.1, with our DFT code for the band edges and the permittivity, and pydefect 0.10.1 for the correction", "known_error": "Twenty donors' levels were 0.15 eV from measured ones on average, but the seven deeper than 0.1 eV were 0.4 off and the worst 1.4; formation energies were 0.5 eV off for Schottky and Frenkel pairs, nearly all in halides, and a like calculation of neutral oxygen vacancies was 0.8 eV off."}, "notes": ["Charges from +1 to −3 were calculated, in a supercell of 48 atoms whose images lie 10.6 Å apart. There, at one mean-value k-point, away from Γ, VASP relaxed 16 defect structures with PBEsol, and then, with r²SCAN, the best at each charge that the defect held. A relaxation stops, often at its first step in the second functional, once it is predicted to gain under 4 meV more in the first or 8 meV in the second, and that gain is counted. One that runs out of steps may have up to 50 meV left. The size correction (after Kumagai and Oba) uses a static permittivity of 8.3 to 8.9 by axis.", "The remaining notes are on the crystal's structure and ground state.", "r²SCAN puts Cu's and Ag's filled d levels too high, so such a compound's gap is typically 0.6 to 1.1 eV too narrow, and can close."], "caution": "Some of these results are doubtful; see the notes after them.", "values": {"host_band_gap_eV": 1.75, "stable_charges": [1, 0, -1], "transition_levels": [{"charges": "+1/0", "above_valence_band_eV": 1.5, "below_conduction_band_eV": 0.24}, {"charges": "0/-1", "above_valence_band_eV": 1.52, "below_conduction_band_eV": 0.23}], "formation_energy_with_fermi_level_at_valence_band_top_eV": {"+1": -0.02, "0": 1.48, "-1": 3.0, "-2": 5.56}, "formation_energy_with_fermi_level_in_mid_gap_eV": 0.86, "growth_for_these_energies": {"favours_the_defect": "most", "chemical_potentials_from_elements_at_0_K_eV": {"Si": -0.2, "Al": -1.61}, "in_equilibrium_with": ["the phases into which the crystal would decompose, in its place", "elemental Ag", "solid AgAlSe₂ from the Materials Project", "solid SiSe₂ from the Materials Project"]}, "unpaired_electrons": {"+1": 0, "0": 1, "-1": 0}, "capture_of_a_carrier": {"charge_before": 0, "captures": "hole", "zero_phonon_line_eV": 1.5, "relaxation_energy_eV": 0.38, "mean_phonon_energy_meV": 24, "huang_rhys_factor": 15.9, "classical_barrier_to_nonradiative_capture_eV": 0.83, "emission_peak_if_radiative_eV": 1.12, "emission_width_at_300_K_eV": 0.34}}, "structure": {"cell": {"a": 5.595, "c": 11.775}, "sites": [["Ag", "2a", 0, 0, 0], ["Cu", "2b", 0, 0, 0.5], ["Al", "4d", 0, 0.5, 0.25], ["Se", "8i", 0.2346, 0.2346, 0.368]], "relaxed_in": "r²SCAN", "starting_structure": "a calculated one from the Alexandria database"}, "ground_state": {"method": "r²SCAN", "program": "our DFT code", "energy_above_hull_meV_per_atom": 34, "magnetic_order": "none"}, "notes_on_the_results": {"notes": ["Aligned by the mean electrostatic potential, HSE06's valence-band top lies 0.59 eV below r²SCAN's, and its conduction-band bottom 0.07 eV above r²SCAN's, whose gap is 1.09 eV with the supercell's settings. Unless it is said below, a deep level stays put while those edges move, so its depth changes by that edge's shift.", "At a charge of +1, it has 4 Se at 2.34 Å, where Al had 4 Se at 2.42 Å. At a charge of 0, with one unpaired electron and 64% of the atoms' spin on one Si and three Se, it has 4 Se at 2.46 Å, where Al had 4 Se at 2.42 Å. At a charge of −1, it has 3 Se at 2.48 to 2.52 Å, 1 Cu at 2.71 Å, 1 Ag at 2.83 Å and 1 Al at 2.90 Å, where Al had 4 Se at 2.42 Å (of which 1 Se is now 3.97 Å away), and lies 1.7 Å off the site.", "These energies put the crystal 34 meV per atom above its competing phases of other formulas, so it is taken as level with them, which narrows the chemical potentials' range or fixes them.", "At a charge of 0 the defect can capture a hole from the valence-band top, which frees 1.50 eV. The atoms then move, by 2.8 amu^½ Å in mass-weighted distance, and give 0.38 eV to phonons, so the emission peaks at 1.12 eV. Of that relaxation, 0.06 eV is the correction for the cell's size, mostly for the ions' polarisation beyond it. The motion and its forces are only those within the cell. By the forces that set off that motion, the phonons' mean energy is 24 meV, and so the Huang–Rhys factor is 16. That makes the band 0.22 eV wide at half its height in the cold, and 0.34 eV at 300 K. The two states' parabolas cross 0.83 eV up, which is the classical barrier to capture without light. Any error in HSE06's gap passes into these energies. Stiff modes rule the phonons' mean energy, so the Huang–Rhys factor is a lower bound. In our tests in GaN, this method's emission peaks were 0.15 to 0.9 eV too low.", "With the Fermi level at the valence-band top, the formation energy is 8.31 eV at a charge of −3. By these runs that charge is never stable, and in a larger cell the defect may not keep it.", "With the Fermi level less than 0.02 eV above the valence-band top its energy is below zero, so it would form until it had pushed the Fermi level back.", "The charge 0 is stable by only 0.01 eV, which is within this method's error, so it may not be stable at all. Only the nearest neighbours are listed, so longer bonds may be left out."]}, "run_times": {"this_property": ["Our DFT code, r²SCAN single point (8 atoms, 75 k-points): 11 s on 4 vCPUs (Intel Xeon Platinum 8488C).", "Our DFT code, HSE06 single point (8 atoms, 75 k-points): 35 s on 16 vCPUs (Intel Xeon).", "Our DFT code, r²SCAN single point with band energies (8 atoms, 147 k-points, bands at 4 k-points): 12 s on 4 vCPUs (Intel Xeon).", "Our DFT code, r²SCAN DFPT Γ-point phonons, permittivity and Born charges with their ground state (8 atoms, 147 k-points, 8×8×8 k-mesh for the density and further k-points of its own for the field's response): 3.2 min on 4 vCPUs (Intel Xeon 6975P-C).", "pydefect, finite-size charge corrections, 19 runs: 2 to 3 s each on 4 vCPUs, summing to 46 s.", "Its runs, timed or not, include those on the perfect crystal, and any on an element, but not those behind its hull of competing phases."]}}